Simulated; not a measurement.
{"formula": "TiMo2Cr2", "space_group": "Cmcm", "property": "magnetic ground state among collinear orders", "method": {"name": "r²SCAN", "program": "dft", "known_error": "On metals of V to Ni other than oxides and halides in our tests, it told rightly whether a magnet has a net moment or is an antiferromagnet in 82 of 96, made strong magnets' net moments 14% too large on average, and gave moments to 13 of 22 that have no magnetic order. Its competing phases and elements may have used any of our builds. Put on one zero, their energies agreed within 0.13 meV per atom in nine of ten, but about one magnetic run in fifty ended in another state."}, "notes": ["The moments are spins alone, and a site's is that within a sphere whose radius is about 0.4 of its atom's shortest bond.", "A label such as Mo1 counts that element's sites, in the structure's order.", "Moments that are too large can reverse the polarisation's sign, as they do in iron.", "r²SCAN puts the magnetic metals Cr, Fe and Co too low in energy beside many of their compounds, so one that has been made can seem unstable, most of all where that element is among its competing phases.", "In our tests r²SCAN made most magnetic metals' net moments too large, a few by over half. A weak moment can be several times too large, and even a large one may not be real."], "caution": "Some of these results are doubtful; see the notes after them.", "structure": {"cell": {"a": 3.039, "b": 21.461, "c": 4.341}, "sites": [["Ti", "4c", 0, 0.1464, 0.25], ["Mo", "4c", 0, 0.7535, 0.25], ["Mo", "4c", 0, 0.95, 0.25], ["Cr", "4c", 0, 0.3522, 0.25], ["Cr", "4c", 0, 0.5469, 0.25]], "relaxed_in": "r²SCAN", "starting_structure": "a calculated one from the Alexandria database"}, "values": {"magnetic_order": "ferrimagnetic", "kind_of_order_is_decided_in_this_method": true, "net_moment_μB_per_formula_unit": 0.86, "magnetisation_T": 0.14, "site_moments_μB": {"Ti": -0.27, "Mo1": -0.16, "Mo2": -0.58, "Cr1": 1.0, "Cr2": 1.03}, "spin_polarisation_at_fermi_level_percent": -50, "list_of_orders": [{"order": "the ground state's order (spins opposed in all of the Cr2–Mo2 pairs at 2.58 Å, none of the Cr2–Cr2 pairs at 2.96 Å, none of the Cr1–Cr1 pairs at 4.34 Å, none at 5.13 Å and none at 6.71 Å)", "energy_meV_per_magnetic_atom": 0}, {"order": "spins opposed in all of the Cr2–Mo2 pairs at 2.58 Å, none of the Cr2–Cr2 pairs at 2.96 Å, none of the Cr1–Cr1 pairs at 4.34 Å, all at 5.13 Å and none at 6.71 Å", "energy_meV_per_magnetic_atom": 3.9}, {"order": "spins opposed in half of the Cr2–Cr2 pairs at 2.96 Å, all of the Cr1–Cr1 pairs at 4.34 Å, half at 5.13 Å and half at 6.71 Å (0.1 μB on Mo and 0.2 to 0.8 μB on Cr)", "energy_meV_per_magnetic_atom": 14.9}]}, "ground_state": {"method": "r²SCAN", "program": "dft", "energy_above_hull_meV_per_atom": 171}, "notes_on_the_results": {"notes": ["By their coarse meshes of k-points, the list's energies can be several meV off.", "The polarisation is averaged over about 0.1 eV, and is negative since it favours the minority spin.", "Spins are opposed in all of the Cr2–Mo2 pairs at 2.58 Å and in all of the Cr1–Mo2 pairs at 2.59 Å.", "This is the lowest state found from 51 collinear starts. The list's distances and energies, per magnetic atom, are from rougher runs with fewer k-points, on the structure relaxed from parallel spins. Some spins of a parallel start turned over by themselves, so there is no relaxed parallel state to compare with. The list leaves out further states, from +15.3 up. The atoms that count as magnetic here are half of the Mo and all of the Cr."]}}